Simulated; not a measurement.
{"formula": "ScPd", "space_group": "Cmcm", "property": "optical response and colour of a metal", "method": {"name": "r²SCAN", "program": "dft", "known_error": "In our tests on 21 metals, its reflectance near 633 nm missed the measured one by 4 percentage points in the median, but by 19 to 28 in copper, TiN and AuAl₂, and in an earlier test by 38 in VN."}, "notes": ["The spectrum is that of independent particles, without local fields or spin–orbit coupling. The free electrons' damping isn't calculated, but taken as 0.1 eV. The transitions between bands are smeared by 0.1 eV, and their lifetimes, which would smooth peaks and dips, are left out.", "A reflectance is a flat surface's at normal incidence, and the colour is that of its mirror reflection in daylight. They and ε are means over polarisations. The film is free-standing and has that mean ε, and the sunlight is AM1.5G. The sphere is far smaller than the wavelength, and a value for a range is a mean over photon energy. The dip is the lowest clear local minimum from 390 to 750 nm, and its place is only rough.", "The lowest plasmon is taken as the first energy at which ε₁ rises through zero with an ε₂ under 2, or under 5 if that zero is sharp. The strongest peak of energy loss can lie far higher. Over 8 eV ε₁ often grazes zero, so the plasmon can be many eV wide, and another zero could have counted. Its energy hasn't been tested against measurement."], "values": {"unscreened_plasma_energy_of_free_electrons_eV": 4.81, "least_unscreened_plasma_energy_over_polarisations_eV": 3.43, "polarisation_of_plasmon_and_onset": "along c", "lowest_plasmon_eV": 11.3, "interband_onset_eV": null, "reflectance_percent": {"450 nm": 42, "550 nm": 51, "633 nm": 55, "650 nm": 56}, "permittivity_at_633_nm": {"ε1": -4.0, "ε2": 16}, "dip_in_reflectance": {"wavelength_nm": 400, "reflectance_percent": 36}, "interband_ε2": {"0.5 eV": 25, "0.75 eV": 24, "1 eV": 30, "1.25 eV": 23, "1.5 eV": 22, "2 eV": 15, "3 eV": 8.6, "5 eV": 12}, "plasmonic_quality_−ε1/ε2_at_633_nm": 0.25, "colour_CIELAB": {"L*": 76, "a*": 1, "b*": 9, "C*": 9}, "sunlight_absorbed_by_an_opaque_piece_percent": 43, "daylight_through_a_10_nm_film_percent": 34, "width_of_hyperbolic_range_eV": 0.0, "absorption_of_a_small_sphere_in_water_um2_per_um3": {"400 to 700 nm": 22, "700 to 1350 nm": 6.3}, "mean_interband_ε2_from_800_to_2500_nm": 25}, "structure": {"cell": {"a": 3.36, "b": 9.853, "c": 4.489}, "sites": [["Sc", "4c", 0, 0.1374, 0.25], ["Pd", "4c", 0, 0.4107, 0.25]], "relaxed_in": "r²SCAN", "starting_structure": "a guess, made by putting other elements into another crystal's structure, and relaxing or resizing it with learned potentials"}, "ground_state": {"method": "r²SCAN", "program": "dft", "energy_above_hull_meV_per_atom": 35, "magnetic_order": "none"}, "notes_on_the_results": {"notes": ["The free electrons' plasma energy is 4.81 eV (5.1 along a, 3.4 along b and 5.6 along c). The plasmon is given for light polarised along c, where the crystal conducts best. That polarisation's ε₁ first rises through zero at 2.17 eV, but with an ε₂ of 8.0 that is too damped to count as a plasmon. The lowest zero that is sharp, or has little loss, is the plasmon at 11.30 eV.", "Up to 8 eV, the mean ε₂ of the transitions between bands has local peaks of 31 at 1.0 eV, 12 at 3.5 eV and 13 at 4.9 eV. For light polarised along c, the ε₂ of the transitions between bands is already over 1 at 0.3 eV, the lowest energy that is looked at, so no onset is given. A clear window, in which it stays under 1 just above the plasmon, is looked for only where the plasmon lies under 5 eV.", "At 633 nm, by axis, ε is −4.9 + 15i along a, −4.4 + 23i along b and −2.5 + 9.7i along c. Depending on the polarisation, it reflects 56% along a, 60% along b and 48% along c, a contrast of 12 points.", "Between 0.5 and 5 eV, a small sphere of it in water absorbs with its most prominent peak at 3.88 eV, where its cross-section for each volume is 40 μm² per μm³ and ε is −1.6 + 8.7i for the polarisation that absorbs most. The sphere's plasmon needs ε₁ near −3.5 and a small ε₂.", "From 0.67 eV to 1.72 eV, ε₁ is negative for one polarisation and positive for another, and that is the widest of several such stretches. But to count as hyperbolic it has to be larger in size than ε₂ in both, and no such range is 0.05 eV wide. Within that stretch it comes nearest at 0.92 eV, where ε is −4.8 + 38i along a, 14 + 32i along b and −20 + 19i along c.", "The remaining notes are on the crystal's structure and ground state.", "The crystal lies 35 meV per atom above another structure of this formula, a measured one (COD 1523179) in space group Pm-3m."]}, "run_times": {"this_property": ["r²SCAN single point with independent-particle optics (4 atoms, 756 k-points, 378-point k-mesh for the optics, 73 bands, k·p interpolation between the k-points): 27 s on 4 vCPUs (Intel Xeon)."]}}